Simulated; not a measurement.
{"formula": "Mo2FeB2", "space_group": "P4/mbm", "property": "altermagnetism and spin splitting", "method": {"name": "r²SCAN", "program": "dft", "known_error": "Its classing of a given order agreed with a second analysis for all 137 antiferromagnets in our tests, so it is as sure as the calculated order and structure."}, "notes": ["In the calculated order, spins are opposed in all of the Fe–Fe pairs at 3.13 Å and in none at 4.10 Å. The real crystal's pattern can be another.", "The remaining notes are on the crystal's structure and ground state.", "r²SCAN can give a metal moments that are too large, or that the real one lacks, and can choose the wrong order."], "caution": "The crystal's structure or ground state is in some doubt; see the notes after the results.", "values": {"is_altermagnet": false, "largest_spin_moment_within_a_sphere_μB": 2.55, "best_other_order_less_best_altermagnet_meV_per_magnetic_atom": -21}, "structure": {"cell": {"a": 5.797, "c": 3.13}, "sites": [["Mo", "4g", 0.1775, 0.6775, 0], ["Fe", "2b", 0, 0, 0.5], ["B", "4h", 0.3889, 0.8889, 0.5]], "relaxed_in": "r²SCAN", "starting_structure": "a calculated one from the Materials Project"}, "ground_state": {"method": "r²SCAN", "program": "dft", "energy_above_hull_meV_per_atom": 0, "magnetic_order": "antiferromagnetic"}, "notes_on_the_results": {"notes": ["It isn't an altermagnet, since a translation takes one spin's atoms to the other's, which makes the two spins' bands the same at every k-point. Of the orders that were searched, the best altermagnet lies 21 meV per Fe higher. That compares the best order of each sort on the structure and k-points of the search's rougher runs, and so leaves out what each gains by relaxing.", "The remaining notes are on the crystal's structure and ground state.", "Learned potentials relaxed some other structures of this formula and put them higher, and DFT didn't calculate them, so one may still be lower."]}}